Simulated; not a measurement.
{"formula": "La2MnC4", "space_group": "Ibam", "property": "altermagnetism and spin splitting", "method": {"name": "r²SCAN", "program": "dft", "known_error": "Its classing of a given order agreed with a second analysis for all 137 antiferromagnets in our tests, so it is as sure as the calculated order and structure."}, "notes": ["The remaining notes are on the crystal's structure and ground state.", "r²SCAN can give a metal moments that are too large, or that the real one lacks, and can choose the wrong order."], "structure": {"cell": {"a": 7.779, "b": 10.439, "c": 5.432}, "sites": [["La", "8j", 0.1624, 0.3539, 0], ["Mn", "4a", 0, 0, 0.25], ["C", "8j", 0.1698, 0.0808, 0], ["C", "8j", 0.1644, 0.6179, 0]], "relaxed_in": "r²SCAN", "starting_structure": "a calculated one from the Open Quantum Materials Database"}, "values": {"is_altermagnet": false, "largest_spin_moment_within_a_sphere_μB": 2.87}, "ground_state": {"method": "r²SCAN", "program": "dft", "energy_above_hull_meV_per_atom": 66, "magnetic_order": "antiferromagnetic"}, "notes_on_the_results": {"notes": ["In the calculated order, spins are opposed in all of the Mn–Mn pairs at 2.72 Å. The real crystal's pattern can be another.", "It isn't an altermagnet, since an inversion takes one spin's atoms to the other's, which makes the two spins' bands the same at every k-point. None of the orders that were searched is one."]}}